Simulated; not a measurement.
{"formula": "La3Au4Ga2", "space_group": "C2/m", "property": "relaxed structure and formation energy", "method": {"name": "r²SCAN", "program": "our DFT code", "known_error": "On alloys and other crystals with few anions or none in our tests, it missed measured formation enthalpies by 0.05 eV per atom and volumes by 1.5% on average. Its competing phases and elements may have used any of our builds. Put on one zero, their energies agreed within 0.13 meV per atom in nine of ten, but about one magnetic run in fifty ended in another state."}, "notes": ["The values with spin–orbit coupling rest on a further run, with no atom moved. All the others leave it out. In our tests on six compounds, our DFT code and VASP differed by 0.01 eV per atom on average in the coupling's effect on the formation energy.", "The hull is built from a list of measured and predicted phases of these elements, in the same method. Most of those were relaxed by a learned potential and then loosely by DFT, which in a few left the potential's cell as it was.", "In our tests the cohesive energies of 22 transition metals missed by 0.4 eV per atom on average, and a compound carries its elements' errors in proportion.", "The states at the Fermi level are averaged over about 0.1 eV.", "A label such as La1 counts that element's sites, in the structure's order.", "The formation energy is relative to double hcp La, fcc Au and α-Ga.", "Our list of phases has no other structure of this formula, so none was compared."], "values": {"formation_energy_eV_per_atom": -0.882, "energy_above_hull_meV_per_atom": 17, "cohesive_energy_eV_per_atom": 4.34, "band_gap_eV": 0.0, "states_at_fermi_level_per_eV_per_atom": 0.72, "unenhanced_sommerfeld_coefficient_mJ_per_K2_per_mol_of_atoms": 1.71, "density_g_per_cm3": 10.47, "volume_Å3_per_atom": 23.68, "magnetic_order": "none", "formation_energy_with_spin_orbit_eV_per_atom": -0.907, "band_gap_with_spin_orbit_eV": 0.0, "states_at_fermi_level_with_spin_orbit_per_eV_per_atom": 0.71, "dimensions_of_bonding": 3, "is_polar": false, "nearest_neighbours_Å": {"Au–Ga": 2.61, "La–Au": 3.2}, "neighbours": {"La1": "8 Au (4 at 3.22, 2 at 3.33 and 2 at 3.45 Å), 4 Ga at 3.48 Å and 2 La at 3.86 Å", "La2": "8 Au at 3.20 to 3.35 Å, 4 Ga (1 at 3.24, 1 at 3.27 and 2 at 3.28 Å) and 2 La at 3.65 and 3.86 Å", "Au1": "3 Ga (2 at 2.61 and 1 at 3.21 Å, the nearest two 125° apart), 1 Au at 2.97 Å and 6 La (2 at 3.26, 2 at 3.33 and 2 at 3.35 Å)", "Au2": "1 Ga at 2.62 Å, 2 Au at 2.84 Å and 6 La at 3.20 to 3.45 Å", "Ga": "4 Au (2 at 2.61, 1 at 2.62 and 1 at 3.21 Å) and 6 La at 3.24 to 3.48 Å"}, "lowest_mixture_of_other_formulas": [{"formula": "La2Au3Ga", "space_group": "Pmm2", "share_of_atoms": 0.667, "formation_energy_eV_per_atom": -0.895, "structure_is_from": "Alexandria"}, {"formula": "LaAuGa", "space_group": "Imm2", "share_of_atoms": 0.333, "formation_energy_eV_per_atom": -0.905, "structure_is_from": "Alexandria"}], "energy_above_that_mixture_meV_per_atom": 17}, "structure": {"cell": {"a": 11.171, "b": 4.634, "c": 8.902, "beta": 112.34}, "sites": [["La", "2a", 0, 0, 0], ["La", "4i", 0.3493, 0, 0.3214], ["Au", "4i", 0.0814, 0, 0.401], ["Au", "4i", 0.2853, 0, 0.9343], ["Ga", "4i", 0.3616, 0, 0.6905]], "relaxed_in": "r²SCAN", "before_relaxation": {"source": "a calculated one from the Alexandria database", "space_group": "C2/m", "cell": {"a": 11.128, "b": 4.693, "c": 8.978, "beta": 113.52}, "sites": [["La", "2a", 0, 0, 0], ["La", "4i", 0.351, 0, 0.3195], ["Au", "4i", 0.0829, 0, 0.4039], ["Au", "4i", 0.2842, 0, 0.9342], ["Ga", "4i", 0.3572, 0, 0.6866]]}}, "notes_on_the_results": {"notes": ["DFT reaches this structure both by itself and after a learned potential has taken the relaxation's first steps. No distortion of lower symmetry was looked for, except any that an order of spins or orbitals brings, so the crystal may be unstable against one.", "No lower state came from starting with parallel or opposed spins. The first, coarse run had moments, which died in the relaxation."]}, "run_times": {"relaxation_and_ground_state": ["The learned potential PET-MAD, first guess at the structure, which DFT may not use (9 atoms): 14 s on 4 vCPUs (AMD EPYC).", "Our DFT code, r²SCAN single point, 4 runs (9 atoms): from 18 s to 21 s (both of those: 50 k-points, spin-polarised) on 4 vCPUs (AMD EPYC), summing to 75 s.", "Our DFT code, r²SCAN single point, 14 runs: from 10 s (9 atoms, 192 k-points, spin-polarised, light settings) to 34 s (18 atoms, 96 k-points, spin-polarised, light settings) on 16 vCPUs (AMD EPYC), summing to 4.5 min.", "Our DFT code, r²SCAN relaxation, 3 runs (9 atoms): from 11 s (72 k-points, 4 steps) to 36 s (192 k-points, spin-polarised, 7 steps) on 16 vCPUs (AMD EPYC), summing to 77 s.", "Our DFT code, r²SCAN single point with band energies (9 atoms, 240 k-points, bands at 298 k-points): 24 s on 16 vCPUs (AMD EPYC).", "Our DFT code, r²SCAN single point with density of states (9 atoms, 98 k-points, 784-point k-mesh for the density of states): 12 s on 16 vCPUs (AMD EPYC).", "Our DFT code, r²SCAN+SOC single point with density of states (9 atoms, 98 k-points, 784-point k-mesh for the density of states): 44 s on 16 vCPUs (AMD EPYC).", "Together these used 2.0 vCPU-hours."]}}